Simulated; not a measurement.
{"material": "amorphous SiO₂/largely crystalline HfO₂ with an oxide layer of 50% Ba and 50% Sc", "family": "dipole layers between amorphous silica and largely crystalline hafnia", "design": {"dopant": "Sc", "codopant": "Ba", "share": 50}, "added_cations_1e14_per_cm2": {"Ba": 3.63, "Sc": 3.63}, "method": "Learned potentials made this structure. NEP89 quenched the two films, and PET-MAD relaxed them, and then, with every mass set to 25 u, melted the middle of the stack at 5000 K, held it at 3200 K for 4.5 ps, cooled it to 1400 K in 9 ps and then to 100 K, and relaxed it. r²SCAN at 500 eV (PAW, Γ point, dipole correction) then relaxed it for up to 12 steps, towards 0.12 eV/Å. Atoms tagged 0 stayed where the potentials put them, and those tagged 2 moved as one body. The undoped stacks' and crystalline oxides' values were calculated beforehand in the DFT code, with the same PAW files. A threshold shift is the vacuum step of a blank, which is the same stack with a layer of HfO₂, less this stack's.", "check_against_measurements": "This method missed its check: for six elements, differences between mean shifts were 0.32 V off, where 0.25 was allowed and predicting no change gives 0.44. That supports a large change's direction, and not its size. The other quantities are unchecked. No measured shift was compared for Ba. Measured with Sc alone, in other stacks: −0.05 V for a whole film of its oxide, with fixed charge taken out (Adachi et al., ECS Transactions 11(4), 157, 2007).", "limits": "There is no silicon channel, gate metal or fixed charge, and the layer was put at the interface by hand. The potentials have no explicit long-range electrostatics. PET-MAD's energies favour large dipoles more than r²SCAN's do, so it probably exaggerates differences between layers. The slab's free faces can set its gap. The melt's height is fixed by an assumed volume for each oxide, which the added thickness mostly repeats.", "note": "This is one small glass. Its step scatters from glass to glass by 0.6 to 1.2 V, depending on the layer, so only the mean of many is a prediction. A state's shares are as the DFT code divides it among the atoms, and another division would give other shares.", "zero_of_the_shifts": "The blank only adds HfO₂ to HfO₂, which should shift nothing, yet its vacuum step lies 0.26 ± 0.05 V from that of the stack with no layer, for an unknown cause. So the zero of these shifts is unsure by about that much, and those from the blank were mostly more negative than the measured ones.", "threshold_shift_of_all_cells_V": {"mean": -0.88, "standard_error": 0.081, "cells": 128, "mean_from_the_stack_with_no_layer": -0.615}, "r2SCAN": {"vacuum_step_hafnia_less_silica_eV": -1.317, "slab_gap_eV": 3.699, "highest_filled_state_shares": {"O": 0.93, "Si": 0.04, "Hf": 0.0, "Ba": 0.02, "Sc": 0.0}, "lowest_empty_state_shares": {"O": 0.39, "Si": 0.0, "Hf": 0.61, "Ba": 0.0, "Sc": 0.0}, "threshold_shift_V": -0.385, "largest_force_left_eV_per_angstrom": 0.086, "dopants": {"Ba": {"effective_coordination_number": 5.0, "oxygen_bond_angstrom": 2.672, "share_of_its_oxygens_on_Si": 0.78, "share_of_its_oxygens_on_Hf": 0.33}, "Sc": {"effective_coordination_number": 5.41, "oxygen_bond_angstrom": 2.115, "share_of_its_oxygens_on_Si": 0.37, "share_of_its_oxygens_on_Hf": 0.74}}, "Si_O_Si_bridges": 40, "oxygens_on_one_Si": 16, "O_O_bonds": 0}, "structure_from_the_learned_potentials": {"cell_angstrom": [10.5, 10.5, 29.0], "elements": "O O O O O Si Si Si Si O Si Si O O O O O O O O Si Si O O Si Si O O O O Si O O Si Si O O Si O O Si Si Si Si O Si O O O O O O Si Si O O O Si O O O O O Si O O O O O Si O O Hf O Hf Hf Hf Hf O O O O O O O O O O O Hf O O O O O O O O O O O O O O Hf Hf Hf O O O O O Hf Hf Hf O O O O O Hf Hf Hf Hf Hf Hf O Hf O Hf Hf O O O O O Hf Hf O O Hf O O O O O O O O Ba O Ba O Sc O O Ba Sc Ba O Sc Sc", "tags": "011010011110010011100101011000111100001111111011100001110000000000111001221111211121211221222121121212211212212121211212122122221122111121222112111111111111111111", "positions_angstrom": [[1.5, 6.109, 8.668], [7.73, 0.758, 13.362], [0.432, 0.618, 11.962], [9.453, 1.032, 5.342], [1.725, 10.177, 15.752], [4.208, 8.184, 6.347], [9.647, 2.476, 6.136], [10.479, 6.46, 14.739], [2.75, 8.97, 16.247], [3.986, 10.132, 11.077], [6.887, 4.322, 9.53], [3.072, 6.487, 8.535], [7.533, 4.379, 8.038], [9.67, 5.089, 11.993], [8.498, 3.562, 5.723], [2.8, 2.696, 7.661], [1.875, 1.281, 9.789], [0.083, 2.972, 10.593], [5.371, 7.272, 12.171], [9.347, 2.106, 7.7], [7.524, 4.675, 6.452], [9.58, 4.248, 10.669], [7.769, 8.031, 7.78], [9.009, 5.684, 17.681], [6.704, 9.218, 7.81], [0.018, 6.657, 9.009], [8.866, 6.123, 14.731], [3.265, 4.152, 5.576], [8.193, 6.123, 6.067], [9.105, 8.671, 5.54], [0.368, 1.377, 10.534], [3.805, 2.225, 11.651], [9.573, 0.649, 9.773], [5.012, 3.302, 11.394], [9.963, 10.041, 5.853], [0.976, 9.902, 5.334], [5.645, 8.907, 6.625], [2.952, 1.328, 8.525], [6.367, 0.652, 10.897], [1.737, 2.476, 14.968], [5.029, 6.222, 11.033], [3.773, 0.721, 12.333], [6.519, 1.204, 12.457], [0.373, 3.429, 14.989], [9.719, 5.29, 9.381], [2.338, 2.895, 6.104], [6.211, 2.809, 12.381], [3.741, 6.656, 10.055], [6.361, 5.796, 10.112], [3.351, 7.867, 7.7], [0.69, 3.065, 5.972], [9.98, 10.101, 7.475], [4.397, 5.188, 6.215], [5.201, 10.437, 9.995], [5.891, 9.177, 9.248], [4.519, 4.802, 11.797], [5.934, 4.643, 6.012], [2.359, 10.478, 5.949], [3.961, 5.355, 7.783], [3.424, 9.337, 5.527], [2.252, 0.192, 7.581], [2.692, 1.472, 5.354], [4.458, 0.77, 8.789], [8.807, 7.499, 6.673], [10.143, 7.243, 7.537], [4.354, 6.725, 5.6], [10.469, 7.717, 10.2], [8.048, 3.686, 10.435], [5.556, 3.384, 9.848], [9.003, 0.622, 8.257], [7.481, 0.161, 7.827], [3.219, 7.775, 15.319], [3.997, 5.088, 23.238], [5.147, 3.336, 23.662], [7.998, 8.435, 19.478], [7.746, 5.195, 16.12], [0.155, 6.86, 18.203], [0.217, 10.381, 17.364], [10.397, 3.346, 23.666], [1.639, 10.362, 19.994], [4.234, 10.137, 19.497], [1.591, 3.146, 19.989], [2.705, 3.344, 23.613], [10.232, 3.469, 16.472], [5.468, 5.088, 21.848], [1.53, 6.949, 19.92], [0.382, 7.034, 16.207], [5.467, 8.589, 21.846], [10.394, 10.345, 23.661], [5.798, 10.48, 17.848], [7.952, 10.344, 23.612], [7.994, 8.593, 21.654], [5.468, 1.591, 21.844], [4.026, 3.377, 19.484], [2.702, 10.341, 23.609], [9.299, 6.84, 19.809], [1.704, 1.54, 17.781], [2.746, 1.596, 21.654], [4.261, 1.467, 17.902], [2.745, 8.595, 21.649], [9.907, 2.505, 14.079], [5.144, 10.34, 23.659], [5.142, 6.838, 23.661], [4.078, 5.162, 17.676], [5.193, 3.346, 17.78], [1.333, 10.346, 22.136], [2.973, 1.468, 19.535], [7.996, 5.092, 21.657], [10.393, 6.842, 23.662], [1.96, 8.653, 17.712], [7.95, 6.846, 23.612], [6.76, 6.788, 19.939], [6.586, 3.34, 22.137], [8.045, 1.818, 19.565], [1.336, 3.346, 22.138], [2.615, 0.281, 13.307], [6.876, 3.412, 20.116], [7.997, 1.595, 21.656], [9.656, 8.848, 18.234], [7.954, 3.344, 23.613], [2.916, 5.175, 19.402], [3.995, 8.589, 23.235], [9.245, 8.593, 23.24], [8.065, 5.146, 19.536], [6.582, 6.84, 22.137], [9.248, 5.092, 23.241], [2.701, 6.845, 23.605], [4.0, 1.59, 23.237], [1.267, 5.041, 18.213], [0.359, 3.134, 18.333], [6.584, 10.341, 22.136], [0.217, 8.595, 21.85], [6.666, 4.864, 18.025], [9.696, 1.262, 18.451], [9.324, 3.528, 19.527], [6.126, 6.377, 15.974], [9.249, 1.595, 23.241], [2.894, 8.662, 19.607], [0.218, 1.599, 21.85], [2.746, 5.09, 21.652], [1.331, 6.844, 22.133], [4.33, 3.037, 15.992], [6.72, 1.844, 18.098], [0.216, 5.094, 21.848], [5.166, 0.565, 13.192], [9.786, 0.374, 15.717], [4.123, 9.863, 16.541], [7.375, 3.345, 15.677], [7.211, 10.371, 19.814], [1.845, 8.395, 11.778], [4.033, 7.0, 19.372], [5.75, 8.696, 14.626], [0.325, 7.466, 13.542], [3.151, 1.44, 16.154], [6.514, 8.519, 18.038], [6.749, 0.157, 16.106], [8.599, 7.189, 11.961], [8.077, 1.494, 15.243], [3.618, 5.215, 14.874], [0.796, 4.969, 14.584], [0.656, 0.861, 13.978], [5.556, 6.621, 18.032]]}, "structure_after_r2SCAN": {"cell_angstrom": [10.5, 10.5, 29.0], "elements": "O O O O O Si Si Si Si O Si Si O O O O O O O O Si Si O O Si Si O O O O Si O O Si Si O O Si O O Si Si Si Si O Si O O O O O O Si Si O O O Si O O O O O Si O O O O O Si O O Hf O Hf Hf Hf Hf O O O O O O O O O O O Hf O O O O O O O O O O O O O O Hf Hf Hf O O O O O Hf Hf Hf O O O O O Hf Hf Hf Hf Hf Hf O Hf O Hf Hf O O O O O Hf Hf O O Hf O O O O O O O O Ba O Ba O Sc O O Ba Sc Ba O Sc Sc", "tags": "011010011110010011100101011000111100001111111011100001110000000000111001221111211121211221222121121212211212212121211212122122221122111121222112111111111111111111", "positions_angstrom": [[1.5, 6.109, 8.668], [7.874, 0.874, 13.14], [0.522, 0.589, 11.879], [9.453, 1.032, 5.342], [1.714, 10.287, 15.449], [4.208, 8.184, 6.347], [9.647, 2.476, 6.136], [10.452, 6.632, 14.414], [2.79, 9.088, 15.828], [4.038, 10.225, 11.114], [6.911, 4.348, 9.514], [3.072, 6.487, 8.535], [7.533, 4.379, 8.038], [9.689, 5.132, 11.938], [8.498, 3.562, 5.723], [2.8, 2.696, 7.661], [1.884, 1.288, 9.772], [0.096, 2.984, 10.559], [5.477, 7.391, 12.025], [9.347, 2.106, 7.7], [7.524, 4.675, 6.452], [9.587, 4.261, 10.646], [7.769, 8.031, 7.78], [9.012, 5.913, 17.283], [6.704, 9.218, 7.81], [0.019, 6.65, 8.992], [8.843, 6.302, 14.398], [3.265, 4.152, 5.576], [8.193, 6.123, 6.067], [9.105, 8.671, 5.54], [0.38, 1.397, 10.488], [3.847, 2.347, 11.558], [9.573, 0.656, 9.769], [5.05, 3.411, 11.329], [9.963, 10.041, 5.853], [0.976, 9.902, 5.334], [5.645, 8.907, 6.625], [2.952, 1.328, 8.525], [6.421, 0.737, 10.78], [1.653, 2.695, 14.746], [5.081, 6.304, 10.953], [3.877, 0.89, 12.309], [6.622, 1.33, 12.315], [0.292, 3.622, 14.663], [9.716, 5.286, 9.341], [2.338, 2.895, 6.104], [6.275, 2.927, 12.275], [3.76, 6.703, 10.026], [6.407, 5.843, 10.049], [3.351, 7.867, 7.7], [0.69, 3.065, 5.972], [9.98, 10.101, 7.475], [4.397, 5.188, 6.215], [5.228, 10.47, 9.981], [5.889, 9.18, 9.25], [4.576, 4.911, 11.746], [5.934, 4.643, 6.012], [2.359, 10.478, 5.949], [3.961, 5.355, 7.783], [3.424, 9.337, 5.527], [2.252, 0.192, 7.581], [2.692, 1.472, 5.354], [4.458, 0.77, 8.789], [8.807, 7.499, 6.673], [10.143, 7.243, 7.537], [4.354, 6.725, 5.6], [10.45, 7.747, 10.135], [8.061, 3.688, 10.412], [5.556, 3.454, 9.778], [9.003, 0.622, 8.257], [7.481, 0.161, 7.827], [3.187, 7.968, 14.779], [4.084, 5.236, 22.782], [5.234, 3.485, 23.207], [8.065, 8.569, 19.043], [7.755, 5.306, 15.762], [0.21, 7.002, 17.831], [0.341, 10.511, 17.102], [10.484, 3.495, 23.211], [1.693, 10.492, 19.49], [4.297, 10.313, 19.078], [1.688, 3.343, 19.537], [2.792, 3.493, 23.158], [10.046, 3.682, 16.11], [5.555, 5.236, 21.393], [1.611, 7.08, 19.49], [0.402, 7.226, 15.846], [5.554, 8.738, 21.391], [10.481, 10.494, 23.206], [5.868, 10.616, 17.458], [8.039, 10.492, 23.157], [8.081, 8.742, 21.199], [5.555, 1.739, 21.388], [4.125, 3.494, 18.962], [2.789, 10.49, 23.154], [9.375, 6.979, 19.437], [1.788, 1.715, 17.368], [2.833, 1.745, 21.199], [4.344, 1.596, 17.374], [2.832, 8.743, 21.194], [9.866, 2.646, 13.769], [5.231, 10.488, 23.204], [5.229, 6.986, 23.206], [4.138, 5.289, 17.202], [5.29, 3.458, 17.189], [1.42, 10.494, 21.681], [3.082, 1.631, 19.05], [8.082, 5.24, 21.202], [10.48, 6.991, 23.207], [2.054, 8.713, 17.302], [8.037, 6.995, 23.157], [6.826, 6.933, 19.503], [6.673, 3.489, 21.681], [8.123, 1.974, 19.136], [1.423, 3.495, 21.683], [2.758, 0.657, 13.388], [6.97, 3.556, 19.682], [8.084, 1.744, 21.2], [9.742, 8.988, 17.883], [8.041, 3.492, 23.158], [2.99, 5.272, 18.931], [4.082, 8.738, 22.78], [9.332, 8.741, 22.785], [8.131, 5.291, 19.112], [6.669, 6.988, 21.682], [9.335, 5.241, 22.786], [2.788, 6.993, 23.15], [4.087, 1.738, 22.782], [1.337, 5.18, 17.732], [0.428, 3.28, 17.897], [6.67, 10.49, 21.681], [0.304, 8.743, 21.395], [6.708, 4.996, 17.634], [9.806, 1.417, 18.118], [9.406, 3.694, 19.078], [6.156, 6.486, 15.591], [9.336, 1.744, 22.786], [2.995, 8.792, 19.167], [0.305, 1.747, 21.395], [2.833, 5.238, 21.197], [1.418, 6.992, 21.678], [4.342, 3.163, 15.449], [6.802, 1.979, 17.673], [0.303, 5.242, 21.393], [5.292, 0.72, 13.104], [9.833, 0.564, 15.498], [4.177, 9.916, 16.156], [7.201, 3.463, 15.413], [7.273, 10.51, 19.37], [1.827, 8.569, 11.598], [4.102, 7.116, 18.948], [5.888, 8.766, 14.338], [0.262, 7.647, 13.225], [3.204, 1.57, 15.612], [6.576, 8.642, 17.601], [6.811, 0.275, 15.738], [8.529, 7.247, 11.78], [8.115, 1.664, 15.022], [3.534, 5.399, 14.542], [0.761, 5.147, 14.276], [0.634, 1.003, 13.842], [5.621, 6.751, 17.631]]}, "run_times": ["melt and quench of 2 cells with the learned potential PET-MAD, 64 runs (162 atoms): 1,989 to 7,762 s each on 4 vCPUs (AMD EPYC, Intel Xeon).", "r²SCAN relaxation, 128 runs (162 atoms): 109 to 644 s each on 16 vCPUs (AMD EPYC, Intel Xeon).", "HSE06 single point, 4 runs (162 atoms): 524 to 730 s each on 16 vCPUs (AMD EPYC)."]}